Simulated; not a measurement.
{"formula": "Sc5Hf3", "space_group": "Pmm2", "property": "relaxed structure and formation energy", "method": {"name": "r²SCAN", "program": "dft", "known_error": "On alloys and other crystals with few anions or none in our tests, it missed measured formation enthalpies by 0.05 eV per atom and volumes by 1.5% on average. Its competing phases and elements may have used any of our builds. Put on one zero, their energies agreed within 0.13 meV per atom in nine of ten, but about one magnetic run in fifty ended in another state."}, "notes": ["A learned potential took the relaxation's first steps, and DFT finished it. No distortion of lower symmetry was looked for, except any that an order of spins or orbitals brings, so the crystal may be unstable against one.", "The values with spin–orbit coupling rest on a further run, with no atom moved and the spins started along c. All the others leave it out.", "The hull is built from a list of measured and predicted phases of these elements, in the same method. Most of those were relaxed by a learned potential and then loosely by DFT, which in a few left the potential's cell as it was.", "In our tests the cohesive energies of 22 transition metals missed by 0.4 eV per atom on average, and a compound carries its elements' errors in proportion.", "The states at the Fermi level are averaged over about 0.1 eV.", "A label such as Sc1 counts that element's sites, in the structure's order.", "The formation energy is relative to hcp Sc (ferromagnetic in r²SCAN, unlike the real metal; the moments lower that metal by about 40 meV per Sc atom) and hcp Hf.", "Our list of phases has no other structure of this formula, so none was compared.", "r²SCAN can give a metal moments that are too large, or that the real one lacks, and can choose the wrong order."], "structure": {"cell": {"a": 3.235, "b": 5.15, "c": 11.373}, "sites": [["Sc", "1a", 0, 0, 0], ["Sc", "1a", 0, 0, 0.4827], ["Sc", "1b", 0, 0.5, 0.6481], ["Sc", "1c", 0.5, 0, 0.7407], ["Sc", "1d", 0.5, 0.5, 0.9079], ["Hf", "1b", 0, 0.5, 0.1609], ["Hf", "1c", 0.5, 0, 0.2375], ["Hf", "1d", 0.5, 0.5, 0.3983]], "relaxed_in": "r²SCAN", "before_relaxation": {"source": "a calculated one from the Alexandria database", "space_group": "Pmm2", "cell": {"a": 3.239, "b": 5.107, "c": 11.371}, "sites": [["Sc", "1a", 0, 0, 0], ["Sc", "1a", 0, 0, 0.4856], ["Sc", "1b", 0, 0.5, 0.649], ["Sc", "1c", 0.5, 0, 0.742], ["Sc", "1d", 0.5, 0.5, 0.9095], ["Hf", "1b", 0, 0.5, 0.1632], ["Hf", "1c", 0.5, 0, 0.2393], ["Hf", "1d", 0.5, 0.5, 0.3992]]}}, "values": {"formation_energy_eV_per_atom": 0.017, "energy_above_hull_meV_per_atom": 19, "cohesive_energy_eV_per_atom": 4.89, "band_gap_eV": 0.0, "states_at_fermi_level_per_eV_per_atom": 0.89, "unenhanced_sommerfeld_coefficient_mJ_per_K2_per_mol_of_atoms": 2.09, "density_g_per_cm3": 6.66, "volume_Å3_per_atom": 23.68, "magnetic_order": "ferrimagnetic", "kind_of_order_is_decided_in_this_method": true, "net_moment_μB_per_formula_unit": 0.05, "formation_energy_with_spin_orbit_eV_per_atom": 0.015, "band_gap_with_spin_orbit_eV": 0.0, "dimensions_of_bonding": 3, "is_polar": true, "nearest_neighbours_Å": {"Hf–Hf": 3.15, "Sc–Hf": 3.15, "Sc–Sc": 3.19}, "neighbours": {"Sc1": "4 Hf (2 at 3.15 and 2 at 3.16 Å) and 8 Sc (4 at 3.22, 2 at 3.23 and 2 at 3.36 Å) [anticuboctahedron]", "Sc2": "6 Hf (4 at 3.19 and 2 at 3.22 Å) and 6 Sc (2 at 3.19, 2 at 3.23 and 2 at 3.35 Å) [anticuboctahedron]", "Sc3 and Sc5": "10 Sc at 3.19 to 3.37 Å and 2 Hf at 3.27 to 3.30 Å [anticuboctahedron]", "Sc4": "12 Sc at 3.20 to 3.36 Å [anticuboctahedron]", "Hf1": "8 Hf (2 at 3.15, 4 at 3.16 and 2 at 3.23 Å) and 4 Sc (2 at 3.16 and 2 at 3.30 Å) [anticuboctahedron]", "Hf2": "4 Sc (2 at 3.15 and 2 at 3.22 Å) and 8 Hf (6 at 3.16 and 2 at 3.23 Å) [anticuboctahedron]", "Hf3": "6 Hf (2 at 3.15, 2 at 3.16 and 2 at 3.23 Å) and 6 Sc (4 at 3.19 and 2 at 3.27 Å) [anticuboctahedron]"}, "lowest_mixture_of_other_formulas": [{"formula": "Sc", "share_of_atoms": 0.55}, {"formula": "ScHf5", "space_group": "P-62m", "share_of_atoms": 0.45, "formation_energy_eV_per_atom": -0.006, "structure_is_from": "the Materials Project"}], "energy_above_that_mixture_meV_per_atom": 19}, "notes_on_the_results": {"notes": ["The relaxed crystal is itself among the listed phases, one from Alexandria.", "Its states at the Fermi level have no value with spin–orbit coupling, since the ground state and the further runs with it and without it don't all have the same net moment, which may or may not be the coupling's doing."]}, "run_times": {"relaxation_and_ground_state": ["The learned potential PET-MAD, first guess at the structure, which DFT may not use (8 atoms): 11 s on 4 vCPUs (AMD EPYC).", "r²SCAN single point, 9 runs (8 atoms): from 14 s (160 k-points, light settings) to 40 s (216 k-points, spin-polarised, light settings) on 4 vCPUs (AMD EPYC), summing to 4.4 min.", "r²SCAN single point, 17 runs (spin-polarised): from 27 s (16 atoms, 80 k-points, light settings) to 3.1 min (16 atoms, 256 k-points) on 16 vCPUs (AMD EPYC), summing to 18 min.", "r²SCAN relaxation, 3 runs (spin-polarised): from 37 s (8 atoms, 216 k-points, 5 steps) to 2.2 min (16 atoms, 108 k-points, 5 steps) on 16 vCPUs (AMD EPYC), summing to 4.5 min.", "r²SCAN single point, 2 runs (8 atoms, 160 k-points, spin-polarised, light settings): 3.5 to 6.0 min each on 4 vCPUs (AMD EPYC).", "r²SCAN single point, 8 runs (16 atoms, spin-polarised, light settings): from 4.4 min (80 k-points) to 8.3 min (108 k-points) on 16 vCPUs (AMD EPYC), summing to 47 min.", "r²SCAN single point with band energies (16 atoms, 256 k-points, bands at 132 k-points, spin-polarised): 2.3 min on 16 vCPUs (AMD EPYC).", "r²SCAN single point with density of states (16 atoms, 48 k-points, 384-point k-mesh for the density of states, spin-polarised): 66 s on 16 vCPUs (AMD EPYC).", "r²SCAN+SOC single point with density of states (16 atoms, 48 k-points, 384-point k-mesh for the density of states): 3.4 min on 16 vCPUs (AMD EPYC).", "Together these used 21 vCPU-hours."]}}